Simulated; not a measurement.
{"material": "amorphous Al₂Si₂O₇ on monolayer WS₂", "family": "amorphous insulators on monolayer channels", "design": {"channel": "WS2", "host": "Al", "guest": "Si", "share": 0.5, "nitrogen": 0}, "what": "one periodic stack of amorphous Al₂Si₂O₇ and monolayer WS₂, with two interfaces", "formula": "Al24W12H8O88S24Si24", "method": "A stack is periodic, with one perfect trigonal prismatic sheet of 12 formula units between the two faces of a film of the insulator. The film was melted and quenched alone by the learned potential PET-MAD, with every mass set to 25 u, and four hydrogens on each face, which extra anions balance (two H₂O in an oxide). Restraints kept it within 21 Å, the anions apart, and each hydrogen on an anion near its face. That potential, with D3's dispersion, laid the sheet on the film and set the stack's height. Then r²SCAN+rVV10 relaxed its atoms for up to about eight steps at Γ, and r²SCAN at one other k-point lined up the sheet and the film's middle by the potentials at their atoms. The insulator's edges are medians over 6 cells of the glass alone, which PET-MAD quenched and r²SCAN relaxed. They are from PBE0 with 1/ε∞ of exact exchange, in one snapshot of PET-MAD's zero-point and 300 K vibrations. The sheet is cut from the 2H crystal, as r²SCAN+rVV10 relaxes that. Its edges are the free sheet's in HSE06, each moved as spin–orbit coupling moves r²SCAN's. The code is our DFT code, but for the crystal, the spin–orbit shifts and the glass's ε∞, which are VASP's.", "check_against_measurements": {"summary": "This method failed its check, against 20 barriers for holes by photoemission on MoS₂ and WS₂ of one or more layers. A change of insulator was 1.31 eV off (root mean square), where 0.5 was allowed and predicting no change gives 1.28. The values were 1.0 eV off, and the worst, one each of TiO₂ and ZnO, 2.5 eV. Three changes of channel on silica were 0.95 eV off, against 0.57. Six conduction edges by internal photoemission were from 0.4 eV too low to 1.4 eV too high. These figures are from before hydrogen was tethered to the anions in the melt. The channel's gap, which the barrier for electrons subtracts, is unchecked, as are the density, the permittivity and the bonds.", "properties": {}}, "caveats": ["The barriers rest on the dipoles of the film's faces, which the potential and the assumed amount of hydrogen set, and the standard errors leave that out. The potential feels no long-range field, and nothing keeps a film unpolarised. So a stack's barriers are for the film's middle, between faces whose own can differ by 2 eV. An insulator that is grown on a sheet may meet it quite differently, and its screening of the sheet's gap isn't included.", "A stack has a gap if r²SCAN gives it over 0.3 eV at its one k-point. The others are averaged in, and the mean is unsound if they are the majority.", "By our own rule, a cell is partly crystallised if its cations' strongest Bragg peak is over half a perfect crystal's. Glassy ones have 0.15 to 0.4 of it, and some lie between.", "The hybrid's gaps of these glasses can miss those of real films by about 2 eV either way. Silica's is 9.9 eV against a measured 8.9 (Afanas'ev and Stesmans, 2000).", "The quick quench leaves defects in some films, such as molecules of water, or silicon with under four anions."], "against_photoemission": "This very pair wasn't compared. In the check's Al₂O₃ on monolayer WS₂, the barrier for holes is 0.32 eV above one group's measured value. In the check's SiO₂ on monolayer WS₂, the barrier for holes is 0.97 eV above one group's measured value. In the check's SiO₂ on multilayer WS₂, the insulator's conduction edge over the channel's valence edge is 0.59 eV above one group's measured value, and the barrier for holes is 0.85 eV above one group's measured value. This design may miss by another amount.", "this_stack": {"electron_barrier_ev": 2.049, "hole_barrier_ev": 4.415, "r2scan_gap_at_one_k_point_ev": 2.468}, "mean_of_all_stacks": {"electron_barrier_ev": 2.26, "hole_barrier_ev": 4.204, "percent_with_a_gap": 100.0}, "partly_crystallised": false, "strongest_bragg_peak_of_the_cations": 0.278, "closest_pair_across_without_hydrogen": {"atoms": "S–O", "angstrom": 2.95}, "hydrogens_on_no_anion": 0, "oxygens_with_two_or_more_hydrogens": 0, "silicons_with_under_four_anions": 0, "quench_ps": 14.4, "structure_from_learned_potential": {"lattice_angstrom": [[10.97, 0.0, 0.0], [-5.485, 9.5, 0.0], [0.0, 0.0, 27.777]], "sites_fractional": [["W", 0.1588, 0.6626, 0.0596], ["S", 0.8254, 0.3288, 0.0025], ["S", 0.8252, 0.3288, 0.1143], ["W", 0.3251, 0.9941, 0.0594], ["S", 0.9915, 0.6615, 0.0037], ["S", 0.9911, 0.6611, 0.1157], ["W", 0.1583, 0.1618, 0.0595], ["S", 0.8254, 0.828, 0.003], ["S", 0.8252, 0.8289, 0.1157], ["W", 0.3258, 0.4948, 0.0598], ["S", 0.9921, 0.1613, 0.0028], ["S", 0.9912, 0.162, 0.1152], ["W", 0.492, 0.8284, 0.0598], ["S", 0.1599, 0.496, 0.0036], ["S", 0.1577, 0.4949, 0.1151], ["W", 0.4916, 0.3288, 0.059], ["S", 0.158, 0.9942, 0.0035], ["S", 0.1582, 0.995, 0.1155], ["W", 0.6585, 0.6621, 0.0594], ["S", 0.3243, 0.3283, 0.0031], ["S", 0.3254, 0.328, 0.1154], ["W", 0.8249, 0.9945, 0.0592], ["S", 0.4913, 0.6615, 0.0034], ["S", 0.4917, 0.6614, 0.116], ["W", 0.6591, 0.1617, 0.0588], ["S", 0.3255, 0.828, 0.0034], ["S", 0.3251, 0.8285, 0.116], ["W", 0.8246, 0.4948, 0.059], ["S", 0.4915, 0.1612, 0.0029], ["S", 0.4927, 0.1624, 0.1146], ["W", 0.991, 0.8277, 0.0596], ["S", 0.6587, 0.4957, 0.0028], ["S", 0.6584, 0.4949, 0.1154], ["W", 0.9913, 0.3279, 0.0589], ["S", 0.658, 0.9944, 0.0031], ["S", 0.6595, 0.9966, 0.1155], ["Al", 0.7546, 0.8965, 0.5669], ["Si", 0.0095, 0.2305, 0.5932], ["Al", 0.0821, 0.9925, 0.3538], ["O", 0.4906, 0.2534, 0.5052], ["Al", 0.3287, 0.4606, 0.3333], ["Si", 0.8581, 0.2545, 0.2684], ["Si", 0.6897, 0.4268, 0.632], ["O", 0.1822, 0.1421, 0.2571], ["O", 0.0097, 0.9512, 0.5017], ["O", 0.1803, 0.5837, 0.5493], ["O", 0.8612, 0.8876, 0.8613], ["O", 0.4342, 0.107, 0.2273], ["Si", 0.5714, 0.6542, 0.4893], ["Al", 0.622, 0.8736, 0.6777], ["Si", 0.0526, 0.7184, 0.8591], ["O", 0.6927, 0.8775, 0.2829], ["O", 0.5856, 0.0724, 0.7979], ["O", 0.4931, 0.3518, 0.7399], ["O", 0.4036, 0.6363, 0.3234], ["Si", 0.8008, 0.827, 0.2985], ["O", 0.4554, 0.0185, 0.5345], ["Al", 0.6177, 0.9613, 0.3117], ["O", 0.7308, 0.2269, 0.7193], ["O", 0.4549, 0.0793, 0.7119], ["O", 0.104, 0.3589, 0.8198], ["O", 0.6075, 1.0, 0.4596], ["O", 0.1237, 0.2437, 0.7389], ["O", 0.7547, 0.5456, 0.7629], ["O", 0.2803, 0.8481, 0.7751], ["O", 0.8361, 0.364, 0.8147], ["O", 0.9068, 0.835, 0.2538], ["Al", 0.2772, 0.0566, 0.2663], ["Al", 0.2954, 0.5758, 0.4366], ["O", 0.2838, 0.2208, 0.6703], ["O", 0.0431, 0.9327, 0.4169], ["Al", 0.119, 0.1245, 0.5357], ["O", 0.6093, 0.5173, 0.6301], ["O", 0.5976, 0.7308, 0.4381], ["O", 0.4344, 0.8845, 0.3175], ["Si", 0.7675, 0.3922, 0.3924], ["Si", 0.6092, 0.0504, 0.517], ["O", 0.0402, 0.6436, 0.7341], ["O", 0.0587, 0.2411, 0.6476], ["O", 0.4559, 0.411, 0.326], ["O", 0.1327, 0.5291, 0.4574], ["Si", 0.1279, 0.18, 0.687], ["Al", 0.878, 0.6092, 0.7127], ["O", 0.5741, 0.5104, 0.4879], ["O", 0.7996, 0.2658, 0.3992], ["O", 0.6873, 0.7555, 0.5269], ["O", 0.9301, 0.3791, 0.3057], ["O", 0.878, 0.0572, 0.4395], ["Al", 0.4354, 0.6582, 0.7382], ["Si", 0.033, 0.8062, 0.2665], ["O", 0.9238, 0.4714, 0.5165], ["O", 0.9483, 0.0666, 0.5708], ["O", 0.6663, 0.981, 0.5526], ["O", 0.51, 0.8476, 0.7316], ["O", 0.4185, 0.1405, 0.3107], ["O", 0.7788, 0.9299, 0.7063], ["Al", 0.0133, 0.4363, 0.8406], ["O", 0.087, 0.8689, 0.8389], ["O", 0.831, 0.309, 0.2168], ["O", 0.651, 0.3883, 0.2614], ["Si", 0.3402, 0.7316, 0.341], ["O", 0.6129, 0.0209, 0.6528], ["O", 0.2851, 0.4381, 0.3994], ["O", 0.3757, 0.7427, 0.4034], ["O", 0.5713, 0.2613, 0.6533], ["O", 0.436, 0.3079, 0.4213], ["O", 0.9466, 0.1743, 0.2599], ["O", 0.6602, 0.9737, 0.3744], ["O", 0.4973, 0.6636, 0.6776], ["O", 0.1403, 0.1842, 0.4662], ["O", 0.1644, 0.8911, 0.2258], ["O", 0.987, 0.6479, 0.2753], ["Si", 0.0858, 0.583, 0.5042], ["Si", 0.3683, 0.0936, 0.516], ["O", 0.1387, 0.7387, 0.9084], ["O", 0.3907, 0.5852, 0.4936], ["O", 0.9117, 0.9382, 0.3379], ["O", 0.8193, 0.4853, 0.6668], ["Al", 0.2851, 0.5084, 0.5502], ["O", 0.5251, 0.594, 0.7712], ["Si", 0.1755, 0.6823, 0.7656], ["Si", 0.1213, 0.2484, 0.2577], ["Al", 0.4473, 0.9535, 0.7554], ["O", 0.012, 0.4462, 0.9029], ["Si", 0.0466, 0.2133, 0.7913], ["O", 0.8782, 0.1431, 0.7865], ["O", 0.8608, 0.743, 0.6878], ["Al", 0.1131, 0.8799, 0.4702], ["O", 0.0793, 0.1039, 0.821], ["Al", 0.6388, 0.4849, 0.3088], ["O", 0.886, 0.6115, 0.8618], ["O", 0.1418, 0.9175, 0.3093], ["Al", 0.7665, 0.2063, 0.7781], ["O", 0.0901, 0.7285, 0.4923], ["Si", 0.557, 0.371, 0.4646], ["O", 0.6702, 0.798, 0.6195], ["O", 0.706, 0.4072, 0.444], ["Si", 0.6095, 0.1444, 0.6811], ["Si", 0.9988, 0.0268, 0.452], ["Al", 0.0008, 0.5525, 0.3238], ["Si", 0.9875, 0.9342, 0.8222], ["Si", 0.5492, 0.6266, 0.6272], ["O", 0.1785, 0.3506, 0.3033], ["O", 0.1712, 0.335, 0.2066], ["Si", 0.8972, 0.8881, 0.7125], ["O", 0.7241, 0.2161, 0.5129], ["Al", 0.5699, 0.21, 0.2713], ["O", 0.724, 0.388, 0.5796], ["O", 0.0405, 0.0114, 0.6875], ["Al", 0.2592, 0.2743, 0.4189], ["Si", 0.8209, 0.3432, 0.5494], ["Si", 0.5779, 0.4823, 0.7752], ["O", 0.8942, 0.5364, 0.3731], ["O", 0.7235, 0.6637, 0.3155], ["O", 0.5939, 0.4333, 0.8291], ["O", 0.6865, 0.1382, 0.2859], ["O", 0.4235, 0.5623, 0.589], ["O", 0.6324, 0.3513, 0.3556], ["O", 0.9052, 0.2906, 0.5849], ["O", 0.2854, 0.0139, 0.4675], ["O", 0.9291, 0.8754, 0.7692], ["Al", 0.4337, 0.2584, 0.3564], ["Al", 0.7705, 0.4841, 0.8225], ["Al", 0.4263, 0.2282, 0.6968], ["O", 0.2613, 0.605, 0.7511], ["O", 0.1035, 0.6247, 0.8224], ["O", 0.1748, 0.6551, 0.3406], ["Al", 0.7597, 0.1054, 0.4179], ["O", 0.2295, 0.1626, 0.3691], ["O", 0.2573, 0.1013, 0.5523], ["O", 0.1534, 0.3063, 0.5568], ["Al", 0.5544, 0.852, 0.4187], ["H", 0.1443, 0.9066, 0.1929], ["H", 0.8063, 0.382, 0.2215], ["H", 0.4429, 0.1127, 0.1925], ["H", 0.1294, 0.3915, 0.1991], ["H", 0.585, 0.0267, 0.8275], ["H", 0.8059, 0.788, 0.8672], ["H", 0.1183, 0.6459, 0.9194], ["H", 0.044, 0.3894, 0.9186]]}, "structure_after_r2scan": {"lattice_angstrom": [[10.97, 0.0, 0.0], [-5.485, 9.5, 0.0], [0.0, 0.0, 27.777]], "sites_fractional": [["W", 0.1336, 0.6145, 0.0573], ["S", 0.8006, 0.2802, 0.0001], ["S", 0.7992, 0.2793, 0.1128], ["W", 0.3002, 0.9462, 0.057], ["S", 0.966, 0.6135, 0.001], ["S", 0.9663, 0.6129, 0.114], ["W", 0.1341, 0.1145, 0.0576], ["S", 0.8004, 0.7802, 0.0008], ["S", 0.8004, 0.7805, 0.114], ["W", 0.3015, 0.4468, 0.0579], ["S", 0.9676, 0.1135, 0.0008], ["S", 0.967, 0.1141, 0.1141], ["W", 0.4674, 0.7801, 0.0577], ["S", 0.1354, 0.4471, 0.0017], ["S", 0.1329, 0.4477, 0.1133], ["W", 0.467, 0.2808, 0.057], ["S", 0.1332, 0.9473, 0.001], ["S", 0.1338, 0.9467, 0.1136], ["W", 0.6341, 0.6138, 0.0575], ["S", 0.3001, 0.2806, 0.0008], ["S", 0.3017, 0.2802, 0.1142], ["W", 0.8009, 0.9471, 0.0574], ["S", 0.4672, 0.6134, 0.0012], ["S", 0.4678, 0.6138, 0.1144], ["W", 0.6342, 0.1132, 0.0566], ["S", 0.3018, 0.7803, 0.001], ["S", 0.3003, 0.7804, 0.114], ["W", 0.8, 0.4464, 0.057], ["S", 0.4666, 0.1134, 0.0005], ["S", 0.4676, 0.1137, 0.1128], ["W", 0.9664, 0.7798, 0.0574], ["S", 0.6337, 0.4476, 0.0006], ["S", 0.6338, 0.4465, 0.1138], ["W", 0.9664, 0.2796, 0.0572], ["S", 0.6339, 0.9457, 0.0007], ["S", 0.6344, 0.9477, 0.1138], ["Al", 0.7607, 0.9044, 0.5665], ["Si", 0.0133, 0.24, 0.5939], ["Al", 0.0874, 0.9999, 0.3544], ["O", 0.4941, 0.2633, 0.507], ["Al", 0.3352, 0.4673, 0.3343], ["Si", 0.8647, 0.2619, 0.2693], ["Si", 0.6984, 0.4431, 0.6322], ["O", 0.1852, 0.1449, 0.261], ["O", 0.0136, 0.9603, 0.5027], ["O", 0.1862, 0.5936, 0.5494], ["O", 0.8857, 0.9282, 0.8665], ["O", 0.4377, 0.1116, 0.2286], ["Si", 0.5781, 0.6636, 0.4899], ["Al", 0.6276, 0.8892, 0.6764], ["Si", 0.055, 0.7371, 0.8578], ["O", 0.6982, 0.8832, 0.2833], ["O", 0.5953, 0.0953, 0.797], ["O", 0.5023, 0.3701, 0.737], ["O", 0.4113, 0.643, 0.3241], ["Si", 0.8056, 0.8323, 0.2997], ["O", 0.4592, 0.0266, 0.5354], ["Al", 0.6236, 0.9684, 0.3115], ["O", 0.7381, 0.2373, 0.7179], ["O", 0.4619, 0.0942, 0.7109], ["O", 0.1158, 0.3801, 0.8211], ["O", 0.6103, 0.0124, 0.459], ["O", 0.1451, 0.28, 0.7381], ["O", 0.7612, 0.5622, 0.7619], ["O", 0.2909, 0.8677, 0.776], ["O", 0.8454, 0.3823, 0.8132], ["O", 0.912, 0.8401, 0.2553], ["Al", 0.282, 0.0603, 0.2678], ["Al", 0.3028, 0.5841, 0.4372], ["O", 0.291, 0.2352, 0.6688], ["O", 0.0479, 0.941, 0.4179], ["Al", 0.1228, 0.133, 0.5369], ["O", 0.6161, 0.5316, 0.6305], ["O", 0.6052, 0.7457, 0.4398], ["O", 0.4399, 0.8904, 0.3174], ["Si", 0.7741, 0.4003, 0.3935], ["Si", 0.6124, 0.0587, 0.517], ["O", 0.0497, 0.6657, 0.7342], ["O", 0.0618, 0.2486, 0.6482], ["O", 0.4616, 0.4168, 0.3272], ["O", 0.1404, 0.5386, 0.4575], ["Si", 0.139, 0.1997, 0.6886], ["Al", 0.8868, 0.629, 0.7128], ["O", 0.5785, 0.5191, 0.486], ["O", 0.8086, 0.2756, 0.4], ["O", 0.6949, 0.759, 0.5283], ["O", 0.9321, 0.3837, 0.3077], ["O", 0.8815, 0.0643, 0.4406], ["Al", 0.4435, 0.6764, 0.7387], ["Si", 0.0379, 0.8108, 0.2681], ["O", 0.9304, 0.477, 0.5157], ["O", 0.952, 0.0761, 0.5713], ["O", 0.6694, 0.9832, 0.5498], ["O", 0.5199, 0.8664, 0.7312], ["O", 0.4241, 0.1457, 0.312], ["O", 0.7887, 0.9526, 0.7024], ["Al", 0.0213, 0.4552, 0.8404], ["O", 0.0912, 0.886, 0.8354], ["O", 0.8471, 0.3213, 0.2173], ["O", 0.6553, 0.3935, 0.2625], ["Si", 0.3464, 0.7375, 0.3412], ["O", 0.6161, 0.034, 0.6505], ["O", 0.2941, 0.4465, 0.4006], ["O", 0.3814, 0.7502, 0.4036], ["O", 0.5806, 0.2769, 0.6525], ["O", 0.4409, 0.3113, 0.422], ["O", 0.9519, 0.18, 0.2622], ["O", 0.6657, 0.9828, 0.3744], ["O", 0.5034, 0.6788, 0.6781], ["O", 0.1445, 0.1931, 0.4669], ["O", 0.1685, 0.8957, 0.2275], ["O", 0.9911, 0.6522, 0.2767], ["Si", 0.0919, 0.5915, 0.5042], ["Si", 0.3722, 0.1026, 0.5175], ["O", 0.138, 0.762, 0.908], ["O", 0.3972, 0.5944, 0.4944], ["O", 0.9161, 0.9433, 0.3392], ["O", 0.8279, 0.5044, 0.6671], ["Al", 0.29, 0.5178, 0.5509], ["O", 0.5315, 0.6093, 0.7712], ["Si", 0.184, 0.7025, 0.7662], ["Si", 0.1264, 0.2531, 0.2599], ["Al", 0.4572, 0.9717, 0.7557], ["O", 0.0124, 0.4672, 0.9021], ["Si", 0.0631, 0.2395, 0.79], ["O", 0.8948, 0.1673, 0.7837], ["O", 0.8723, 0.7657, 0.6891], ["Al", 0.1171, 0.8884, 0.4713], ["O", 0.0953, 0.1253, 0.8165], ["Al", 0.6442, 0.4905, 0.3097], ["O", 0.8888, 0.6299, 0.86], ["O", 0.1465, 0.921, 0.3112], ["Al", 0.7773, 0.2241, 0.777], ["O", 0.0946, 0.7365, 0.4926], ["Si", 0.5619, 0.3775, 0.4652], ["O", 0.674, 0.8098, 0.6193], ["O", 0.7108, 0.4113, 0.4453], ["Si", 0.6157, 0.1576, 0.6799], ["Si", 0.0034, 0.0354, 0.4527], ["Al", 0.0057, 0.5578, 0.3252], ["Si", 0.9945, 0.9571, 0.8223], ["Si", 0.5541, 0.6393, 0.6279], ["O", 0.1838, 0.3573, 0.3051], ["O", 0.1784, 0.3366, 0.2086], ["Si", 0.9018, 0.9075, 0.7151], ["O", 0.7261, 0.2245, 0.515], ["Al", 0.5742, 0.2157, 0.2718], ["O", 0.7348, 0.4062, 0.5798], ["O", 0.0544, 0.0328, 0.6966], ["Al", 0.2651, 0.2812, 0.4198], ["Si", 0.8263, 0.3538, 0.55], ["Si", 0.5842, 0.4972, 0.7738], ["O", 0.901, 0.5455, 0.3747], ["O", 0.7283, 0.6694, 0.317], ["O", 0.598, 0.4427, 0.827], ["O", 0.6918, 0.1448, 0.2852], ["O", 0.4265, 0.5718, 0.5904], ["O", 0.639, 0.3588, 0.3567], ["O", 0.9089, 0.3003, 0.5861], ["O", 0.2893, 0.0231, 0.4689], ["O", 0.9117, 0.8876, 0.773], ["Al", 0.4395, 0.264, 0.3573], ["Al", 0.7762, 0.4995, 0.8213], ["Al", 0.4335, 0.2424, 0.6954], ["O", 0.2697, 0.6248, 0.7517], ["O", 0.1099, 0.644, 0.8224], ["O", 0.1809, 0.6582, 0.3409], ["Al", 0.7653, 0.114, 0.4179], ["O", 0.2339, 0.1692, 0.37], ["O", 0.2606, 0.1094, 0.5537], ["O", 0.1572, 0.3156, 0.5574], ["Al", 0.559, 0.863, 0.419], ["H", 0.1486, 0.9039, 0.1939], ["H", 0.823, 0.3948, 0.2212], ["H", 0.4435, 0.107, 0.1938], ["H", 0.1346, 0.3897, 0.1988], ["H", 0.5751, 0.0838, 0.831], ["H", 0.8211, 0.8308, 0.8736], ["H", 0.118, 0.6701, 0.9198], ["H", 0.0463, 0.4166, 0.9208]]}, "definitions": "The barrier for holes is the channel's valence edge less the insulator's, and that for electrons is the insulator's conduction edge less the channel's. By our own rule, the glass's valence edge passes over one filled level for every 20 anions, which in oxides usually puts it 0.2 to 0.7 eV under the highest, and with nitrogen can put it further. Its conduction edge passes over up to as many empty levels that are spread over fewer than ten atoms.", "run_times": ["r²SCAN and HSE06 on the channel in our DFT code, 2 runs (3 to 12 atoms): 22 to 28 s each on 16 vCPUs (AMD EPYC, Intel Xeon).", "melt, quench and vibrations of the glass with PET-MAD, 6 runs (121 atoms): 1,973 to 2,787 s each on 4 vCPUs (AMD EPYC).", "r²SCAN relaxation of the glass in our DFT code, 6 runs (121 atoms): 88 to 274 s each on 16 vCPUs (AMD EPYC).", "levels of the glass in our DFT code, once with HSE06 and twice with dielectric-dependent PBE0, 6 runs (121 atoms): 221 to 248 s each on 16 vCPUs (AMD EPYC).", "melt and quench of the film with PET-MAD, 16 runs (144 atoms): 880 to 1,830 s each on 4 vCPUs (AMD EPYC, Intel Xeon).", "relaxation of the sheet on the film with PET-MAD and D3, 16 runs (180 atoms): 445 to 787 s each on 4 vCPUs (AMD EPYC).", "r²SCAN+rVV10 relaxation of the stack in our DFT code, 16 runs (180 atoms): 59 to 213 s each on 16 vCPUs (AMD EPYC, Intel Xeon)."]}